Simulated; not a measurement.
{"formula": "TlCuZrF7", "space_group": "Cmcm", "property": "orbital make-up of the electronic states", "method": {"name": "r²SCAN+U (U = 3 eV on Cu), with Löwdin's projections of the states", "program": "our DFT code", "known_error": "In our tests on eleven compounds of Cr to Ni, VASP's U, which acts on other orbitals than our DFT code's, gave the d states 1 to 9 points more of the valence edge, in one made the lowest empty state another band's, and moved the d states' centre up by up to 0.4 eV and the anion's p down by up to 0.6 in the five where those were compared, while another choice of orbitals often changes a share by 10 to 60% of itself."}, "notes": ["Our DFT code projects the states on free atoms' orbitals, made orthogonal by Löwdin's method, and our own script averages over energy, so counts and shares are approximate.", "A shell's centre is the mean energy of the middle 80% of its filled states, over all its element's atoms, and its marks are the means around their 10% and 90% points. Its count includes its share of the bonds, so a formally empty shell has one too.", "What a shell has below the lowest energy that is counted, as in the 2s bands of N, O and F, is left out, so its count can be short.", "Energies are from the valence-band top, and states are counted down to −12 eV, or −17 for Tl 6s. A shell may have gaps between its marks, so its centre is a mean and needn't be a level. Weight in a distant band can pull a mark far out, and the centre too.", "The U lowers the filled states of the shell that it acts on and raises the empty ones, so these figures depend on its size.", "The shares of the highest filled and the lowest empty state are means over any states that are degenerate with them. Those within 0.3 eV can differ, since a flatter band nearby can outweigh that state.", "The rest of the states lies in shells that aren't named, such as most elements' outer s, or in no orbital, as between the atoms. Most metals' empty p shells aren't projected on, so their neighbours' counts and shares take in part of that weight.", "These states are calculated without spin–orbit coupling, which would split Tl 6p.", "The remaining notes are on the crystal's structure and ground state.", "In our tests on five chlorides and bromides, the gap in r²SCAN with a U was up to 1.5 eV too narrow. We have tested no fluoride, whose gap may be several eV too narrow.", "r²SCAN+U can choose the wrong magnetic order, or give one to a crystal that really has none.", "Where Cu is beyond divalent, the gap and the moments can be false: r²SCAN with a U gave both to LaCuO₃, whose films are paramagnetic metals (Wang et al., arXiv:2504.07369, 2025)."], "caution": "The crystal's structure or ground state is in some doubt; see the notes after the results.", "values": {"filled_shells": {"Tl 6s": {"electrons_per_atom": 1.9, "centre_eV": -1.3, "lower_mark_eV": -4.1, "upper_mark_eV": -0.1}, "Tl 6p": {"electrons_per_atom": 0.3, "centre_eV": -2.95, "lower_mark_eV": -4.4, "upper_mark_eV": -1.5}, "Cu 3d": {"electrons_per_atom": 9.1, "centre_eV": -2.92, "lower_mark_eV": -5.2, "upper_mark_eV": -1.0}, "Zr 4d": {"electrons_per_atom": 1.5, "centre_eV": -3.86, "lower_mark_eV": -5.3, "upper_mark_eV": -2.2}, "F 2p": {"electrons_per_atom": 5.6, "centre_eV": -2.85, "lower_mark_eV": -4.7, "upper_mark_eV": -1.3}}, "shares_within_0.3_eV_of_the_valence_band_top_percent": {"Tl 6s": 49, "F 2p": 40, "Cu 3d": 9, "Zr 4d": 1, "the rest": 1}, "shares_within_0.3_eV_of_the_conduction_band_bottom_percent": {"Cu 3d": 81, "F 2p": 14, "Zr 4d": 1, "the rest": 3}, "shares_of_the_highest_filled_state_percent": {"Tl 6s": 65, "F 2p": 34}, "shares_of_the_lowest_empty_state_percent": {"Cu 3d": 81, "F 2p": 14, "Zr 4d": 2, "the rest": 3}}, "structure": {"cell": {"a": 6.415, "b": 11.555, "c": 7.949}, "sites": [["Tl", "4a", 0, 0, 0], ["Cu", "4c", 0, 0.3196, 0.25], ["Zr", "4c", 0, 0.6821, 0.25], ["F", "4c", 0, 0.5066, 0.25], ["F", "8f", 0, 0.3059, 0.0057], ["F", "8g", 0.1963, 0.8354, 0.25], ["F", "8g", 0.196, 0.1349, 0.25]], "relaxed_in": "r²SCAN+U (U = 3 eV on Cu)", "starting_structure": "a calculated one from the Open Quantum Materials Database"}, "ground_state": {"method": "r²SCAN+U", "program": "our DFT code", "energy_above_hull_meV_per_atom": 29, "magnetic_order": "antiferromagnetic"}, "notes_on_the_results": {"notes": ["The remaining notes are on the crystal's structure and ground state.", "The electrons with a U may settle in several states, and this is the lowest that a search found in this cell."]}, "run_times": {"this_property": ["Our DFT code, r²SCAN+U single point with density of states (40 atoms, 45 k-points, 360-point k-mesh for the density of states, spin-polarised): 10 min on 16 vCPUs (Intel Xeon)."]}}